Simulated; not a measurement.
{"formula": "Ba2MnP2", "space_group": "Ibam", "property": "band gap", "method": {"name": "HSE06, without phonons or spin–orbit coupling", "program": "dft", "known_error": "In our tests on 44 magnetic insulators of 3d metals, HSE06 missed the measured gap, mostly an edge of absorption, by 0.7 eV on average, and was usually too wide."}, "notes": ["Whether the gap is direct is judged in the zone of the magnetic cell, which is twice as large as the crystal's primitive cell and folds its bands.", "The remaining notes are on the crystal's structure and ground state.", "r²SCAN+rVV10 can choose the wrong magnetic order, or give one to a crystal that really has none."], "values": {"band_gap_eV": 1.26, "gap_type": "direct", "least_direct_gap_eV": 1.26}, "structure": {"cell": {"a": 6.87, "b": 13.13, "c": 6.275}, "sites": [["Ba", "8j", 0.1806, 0.357, 0], ["Mn", "4a", 0, 0, 0.25], ["P", "8j", 0.1981, 0.1041, 0]], "relaxed_in": "r²SCAN+rVV10", "starting_structure": "a calculated one from the Alexandria database"}, "ground_state": {"method": "r²SCAN+rVV10", "program": "dft", "energy_above_hull_meV_per_atom": 2, "band_gap_eV": 0.86, "magnetic_order": "antiferromagnetic"}, "run_times": {"this_property": ["HSE06 single point with band energies (20 atoms, 25 k-points, bands at 8 k-points, spin-polarised): 39 s on 32 vCPUs (AMD EPYC).", "HSE06 single point (20 atoms, 25 k-points, spin-polarised): 31 s on 32 vCPUs (AMD EPYC).", "Together these used 37 vCPU-minutes."]}}